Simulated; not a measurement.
{"property": "binding of a point defect to a dislocation", "host": "Ge", "host_structure": "diamond-cubic", "dislocation": "perfect screw dislocation", "burgers_vector": "1/2⟨110⟩, 4.02 Å long", "line": "⟨110⟩", "form": "glide set, reconstructed with a double period, which in r²SCAN lies 0.06 eV/Å above the lowest form found", "defect": "interstitial Pd", "series": ["Interstitials at the perfect screw dislocation (glide set) in Ge, by defect", "Interstitial Pd at the dislocations of Ge, by dislocation", "Interstitial Pd at the perfect screw dislocation (glide set) in diamond-cubic elements, by host"], "definition": "The defect's energy in the perfect crystal less that at its best place found at the core, each over the same cell without it, so that a positive value means attraction. The defect is defined by the atoms added and removed, and may take any shape. The main value has the Fermi level 48% of the way up each method's own gap, which is about as near to the middle as the clean cores stay neutral in HSE06, and on each side the charge that HSE06 makes stable there, among those found. The cores' own bands keep their filling.", "cell": "A periodic cell of 576 atoms, 16.1 Å long along the line, has two straight dislocations of opposite sign. Each lies 20 Å from the nearest other, and the cell was strained to cancel its mean stress, except along the line. They were begun undissociated, and the cell is too small for widely split partials. One dislocation takes the defect.", "method": "Plane-wave PAW DFT in our DFT code, at 0 K, with no vibrations or spin–orbit coupling. Every run has a cutoff of 330 eV (the middle of its fade, and below the program's default for many elements), with our DFT code's larger frozen core for Ge, and Gaussian smearing of 0.01 eV. r²SCAN relaxed the structures, at its own lattice. The values in HSE06 and a dielectric-dependent r²SCAN hybrid (5.6% exact exchange, which is 1/ε∞ in r²SCAN) are single points on those. Each supercell's energy follows our DFT code's search for lower electronic states, magnetic ones included. The reference is a perfect supercell of 576 atoms with the same length along the line. Forces are under 0.02 eV/Å, at the k-point (¼, ¼, ¼). Charged cells have Kumagai and Oba's correction, with r²SCAN's static permittivity (a mean of 17.7), and the two cells are aligned by the potential at the atoms farthest from the cores. A charge counts only where our own test finds its carriers bound to the defect, and not spread through the cell or along a core. A carrier that only a hybrid's own relaxation would trap is missed.", "search": "At the core the learned potential PET-MAD made 96 relaxations, from unlike hollows and other places and from random leaps. At each charge of the main search another learned potential relaxed 76 starts. In 24 more in all, the interstitial had changed places with a near atom. DFT relaxed 6 structures: the lowest of those. The perfect crystal was searched likewise, with 5 in DFT.", "known_errors": "This kind of calculation missed its small check against measurements. In Si, r²SCAN binds neutral O 44% and neutral B 90% more strongly than measured, and neutral Au 53% more weakly, though measurements average over sites. A weaker check of sites, mostly against images of nitride alloys, passed with 9 of 10: in eight cases in GaN, AlN and diamond (four from one experiment) r²SCAN puts the solute on the observed side of the core, as its size alone would, and in GaN it picks the dislocation that gathers more Al, but not the one that gathers more Mg. Binding energies in other hosts, and the charge levels, are unchecked. In 15 repeats, a cell with 1.8 times the atoms changed r²SCAN's binding by 0.025 eV (3%) on average, and by up to 0.08 eV (20%) for a charged dopant in GaAs. In 5, a longer line changed it by 0.016 eV (1%) on average. In 29 random cases, two searches from different seeds, one twice as wide and neither with exchanges of atoms, gave main values within 0.05 eV in 25. For a vacancy and an interstitial in SiC they differed by 0.6 and 0.7 eV (19 and 66%). In 6 cases the energy at some charge differed by over 0.1 eV, so the other charges and the levels are less sure. On 67 bindings in 14 semiconductors, r²SCAN in VASP differed by 0.024 eV (2%) on average, and at most by 0.18 eV (43%), for Cu in InP. That leaves out five in which VASP ended in another spin state, and those in which it gave no value. In 58 tests of r²SCAN, PBEsol and RPBE on small cells, these settings gave forces within 0.5% of those at 600 eV with the default cores.", "doubts": ["Some of these results are doubtful; see the notes after them."], "charge": {"at_the_core": 0, "in_the_perfect_crystal": 0}, "binding_energy_eV": {"r²SCAN": 1.19, "HSE06": 1.15, "dielectric-dependent r²SCAN hybrid": 1.19}, "agreement": "All find attraction. They span 0.04 eV, or 3% of their mean size.", "by_charge": {"+2": {"r²SCAN at the core": "not calculated", "r²SCAN in the perfect crystal": "leaves holes in a band"}, "0": {"r²SCAN at the core": "6 Ge at 2.42–2.97 Å, 0.0 μB", "r²SCAN in the perfect crystal": "6 Ge at 2.47–2.55 Å, 0.0 μB", "binding_eV": {"r²SCAN": 1.19, "HSE06": 1.15}}, "−2": {"r²SCAN at the core": "not calculated", "r²SCAN in the perfect crystal": "leaves electrons in a band"}}, "charge_levels": {"about": "Transitions between the charges that count, in eV above the perfect crystal's valence edge, so with no shallow, hydrogen-like ones. HSE06 has only the charges that r²SCAN makes stable in or near its gap, at the core or in the crystal. The core's are given only within the window in which the clean core stays neutral, as judged by the clean array's bands and by opening a bond to trap two carriers.", "r²SCAN": {"crystal's_gap": 0.34, "in_the_perfect_crystal": "none found", "window": [0.05, 0.15], "at_the_core": "none found", "binding_eV_with_the_Fermi_level_at_the_window's_ends": [1.19, 1.19]}, "HSE06": {"crystal's_gap": 0.77, "in_the_perfect_crystal": "none found", "window": [0.17, 0.42], "at_the_core": "none found", "binding_eV_with_the_Fermi_level_at_the_window's_ends": [1.15, 1.15]}}, "by_place": {"about": "r²SCAN's binding at each unlike place that it relaxed, with the charge 0 there and in the perfect crystal. ", "columns": ["x from the core's middle (Å)", "y", "the clean site's volume (% over the crystal's)", "nearest atoms", "binding (eV)"], "rows": [[0.7, -0.4, 5.4, "6 Ge at 2.42–2.97 Å", 1.19], [3.4, 0.0, 1.8, "6 Ge at 2.38–2.73 Å", 0.8], [3.7, 2.5, 1.6, "7 Ge at 2.40–2.97 Å", 0.54], [-5.1, -1.1, 0.6, "9 Ge at 2.47–3.03 Å", 0.4]]}, "structures_in_r²SCAN": {"about": "Of the main states. Atoms are given in Å from the guest, with z along the line, and at the core y normal to {111}. The crystal's nearest neighbours are 2.46 Å apart. An interstitial's clean site is the six nearest atoms of the clean cell. A Löwdin charge depends on its basis, and suits only a comparison of the two places.", "clean_core": {"period_ang": 8.03, "in_8.03_ang_of_line": {"rings_of_3_4_5_or_7_atoms": {"5": 4, "7": 8}, "atoms_without_their_four_usual_neighbours": {}}, "shortest_and_longest_bonds_ang": {"Ge–Ge": [2.4, 2.64]}, "least_and_greatest_bond_angle_deg": [92, 126]}, "at_the_core": {"ang_from_the_core's_middle": 0.8, "clean_site's_Voronoi_volume_percent_over_the_crystal's": 5.4, "electron's_potential_energy_at_the_clean_site_over_the_far_atoms'_eV": 0.0, "nearest_atoms": "6 Ge at 2.42–2.97 Å", "host_atoms_that_moved_over_0.3_bonds": 0, "Lowdin_charge_e": 0.33, "moment_added_to_the_cell_muB": 0.0, "atoms": ["Pd 0.00 0.00 0.00", "Ge -1.48 1.03 1.61", "Ge -1.50 1.00 -1.62", "Ge 2.14 0.73 -1.72", "Ge 0.03 -2.31 1.71", "Ge 0.18 -0.05 2.95", "Ge 0.08 -0.21 -2.96", "Ge 3.36 -0.06 0.29", "Ge 1.19 -3.20 -0.31", "Ge 2.39 0.82 2.46", "Ge 0.04 -2.59 -2.47", "Ge 2.17 3.18 -1.07", "Ge -1.38 3.44 1.61", "Ge -2.25 -3.19 1.07", "Ge -3.72 0.05 -1.62", "Ge -1.36 3.36 -2.33", "Ge -3.63 0.07 2.32", "Ge 0.97 4.07 1.06", "Ge 3.54 -2.50 -0.02", "Ge -3.49 -2.37 -1.07"]}, "in_the_perfect_crystal": {"nearest_atoms": "6 Ge at 2.47–2.55 Å", "host_atoms_that_moved_over_0.3_bonds": 0, "Lowdin_charge_e": 0.37, "moment_added_to_the_cell_muB": 0.0, "relaxation_volume_from_the_cell's_pressure_ang3": 15.0, "atoms": ["Pd 0.00 0.00 0.00", "Ge 0.42 -1.16 2.14", "Ge 0.42 -1.16 -2.14", "Ge -0.82 2.33 0.00", "Ge 0.40 1.41 2.08", "Ge 0.40 1.41 -2.08", "Ge 1.60 -1.98 0.00", "Ge -3.02 -1.07 0.00", "Ge -1.92 -1.93 2.05", "Ge -3.10 1.41 0.00", "Ge -1.92 -1.93 -2.05", "Ge 2.72 2.20 2.02", "Ge 2.72 2.20 -2.02", "Ge 3.88 -1.10 0.00", "Ge 3.85 1.36 0.00"]}}, "notes_on_the_results": {"doubts": ["In r²SCAN the clean cell would itself take up charge at that Fermi level, so the neutral line isn't the true reference there.", "Our DFT code warned of gap_may_close in HSE06 and the dielectric-dependent r²SCAN hybrid."]}, "run_times": ["r²SCAN relaxation of the host alone in the dipole's cell, with a search for lower electronic states, in our DFT code (576 atoms): 391 s on 32 vCPUs (AMD EPYC).", "a search of a defect's sites and shapes, with the learned potential PET-MAD, 2 runs (576 atoms): 437 to 532 s each on 16 vCPUs (AMD EPYC).", "r²SCAN relaxation of the defect in the dipole's cell, with a search for lower electronic states, in our DFT code, 6 runs (577 atoms): 39 to 50 s each on one H100.", "relaxations with a learned potential, and not DFT, 8 runs (577 atoms): 4 to 19 s each on one shared H100.", "HSE06 single point of the defect in the dipole's cell, with a search for lower electronic states, in our DFT code (577 atoms): 59 s on one H100.", "HSE06 single point of the host alone in the dipole's cell, with a search for lower electronic states, in our DFT code (576 atoms): 47 s on one H200.", "r²SCAN relaxation of carriers that the clean core traps, in the dipole's cell, with a search for lower electronic states, in our DFT code, 2 runs (576 atoms): 489 to 642 s each on 32 vCPUs (AMD EPYC).", "dielectric-dependent r²SCAN hybrid single point of the defect in the dipole's cell, with a search for lower electronic states, in our DFT code (577 atoms): 71 s on one H100.", "dielectric-dependent r²SCAN hybrid single point of the host alone in the dipole's cell, with a search for lower electronic states, in our DFT code (576 atoms): 63 s on one H100.", "r²SCAN relaxation of the host alone in the perfect supercell, with a search for lower electronic states, in our DFT code (576 atoms): 359 s on 32 vCPUs (AMD EPYC).", "r²SCAN relaxation of the defect in the perfect supercell, with a search for lower electronic states, in our DFT code, 5 runs (577 atoms): 41 to 51 s each on one H100.", "HSE06 single point of the defect in the perfect supercell, with a search for lower electronic states, in our DFT code (577 atoms): 58 s on one H100.", "HSE06 single point of the host alone in the perfect supercell, with a search for lower electronic states, in our DFT code (576 atoms): 46 s on one H200.", "dielectric-dependent r²SCAN hybrid single point of the defect in the perfect supercell, with a search for lower electronic states, in our DFT code (577 atoms): 70 s on one H100.", "dielectric-dependent r²SCAN hybrid single point of the host alone in the perfect supercell, with a search for lower electronic states, in our DFT code (576 atoms): 62 s on one H200."]}